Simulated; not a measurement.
{"formula": "NaLi3Rh2O6", "space_group": "C2/m", "property": "magnetic ground state among collinear orders", "method": {"name": "r²SCAN", "program": "dft", "known_error": "On oxides and halides that come out as metals without a U in our tests, it told rightly whether a magnet has a net moment or is an antiferromagnet in 25 of 44, and gave moments to 32 of 38 that have no magnetic order. Its competing phases and elements may have used any of our builds. Put on one zero, their energies agreed within 0.13 meV per atom in nine of ten, but about one magnetic run in fifty ended in another state."}, "notes": ["The moments are spins alone, and a site's is that within a sphere whose radius is about 0.4 of its atom's shortest bond. That holds only a third to three quarters of a 4d or 5d ion's spin.", "A label such as O1 counts that element's sites, in the structure's order.", "Without a U, r²SCAN can turn an insulating oxide or halide with moments into a metal.", "r²SCAN can give a metal moments that are too large, or that the real one lacks, and can choose the wrong order."], "caution": "Some of these results are doubtful; see the notes after them.", "structure": {"cell": {"a": 5.209, "b": 8.927, "c": 5.25, "beta": 110.79}, "sites": [["Na", "2a", 0, 0, 0], ["Li", "2d", 0, 0.5, 0.5], ["Li", "4g", 0, 0.3415, 0], ["Rh", "4h", 0, 0.1677, 0.5], ["O", "4i", 0.2468, 0, 0.7198], ["O", "8j", 0.2462, 0.1827, 0.2755]], "relaxed_in": "r²SCAN", "starting_structure": "a calculated one, made by putting other elements into a structure from the Materials Project or the Crystallography Open Database and relaxing it with the learned potential PET-OMat"}, "values": {"magnetic_order": "ferromagnetic", "kind_of_order_is_decided_in_this_method": false, "net_moment_μB_per_formula_unit": 2.0, "magnetisation_T": 0.2, "site_moments_μB": {"Rh": 0.52, "O1": 0.07, "O2": 0.12}, "spin_polarisation_at_fermi_level_percent": -100, "whole_band_gap_of_the_insulating_spin_eV": 2.35, "list_of_orders": [{"order": "parallel spins", "energy_meV_per_magnetic_atom": 0}, {"order": "spins opposed in none of the Rh–Rh pairs at 2.99 Å and 1/3 at 5.17 Å", "energy_meV_per_magnetic_atom": 3.9}, {"order": "spins opposed in 1/3 of the Rh–Rh pairs at 2.99 Å and all at 5.17 Å", "energy_meV_per_magnetic_atom": 11.2}, {"order": "spins opposed in 1/3 of the Rh–Rh pairs at 2.99 Å and 3/4 at 5.17 Å", "energy_meV_per_magnetic_atom": 12.2}, {"order": "spins opposed in all of the Rh–Rh pairs at 2.99 Å and none at 5.17 Å", "energy_meV_per_magnetic_atom": 30}]}, "ground_state": {"method": "r²SCAN", "program": "dft", "energy_above_hull_meV_per_atom": 16}, "notes_on_the_results": {"notes": ["By their coarse meshes of k-points, the list's energies can be several meV off.", "The polarisation is averaged over about 0.1 eV, and is negative since it favours the minority spin.", "The magnetic order is undecided, since the lowest states are too close to rank with confidence. The values are for one of them.", "This is the lowest state found from 14 collinear starts. The list's distances and energies, per Rh, are from rougher runs with fewer k-points, on the structure relaxed from parallel spins. The list leaves out further states, from +12.5 up.", "It is a half-metal, with its gap in the majority spin.", "The ground state leaves out spin–orbit coupling, which is strong on Rh, and can change or remove the moments, and with them the order and any gap."]}}